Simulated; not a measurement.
{"series": "HF* → F* + H* on Mo₃Si(110)", "what_changes": "the layer that covers the face", "about": "These values are gathered from the members' own records, and the series may have further members that aren't given here. A pair of members is compared in the methods that have both. The methods disagree on it if two put it in opposite orders, each by more than any stated margin, and it's otherwise too close to tell if one is within that margin. Signs are counted likewise. A percentage is null where the mean size is within the margin. Agreement between methods doesn't show that they're right.", "quantities": [{"quantity": "the top above the free molecule, in eV", "methods_and_checks": ["Plane-wave PAW DFT. rev-vdW-DF2 made the structures and vibrations, from starts that learned potentials proposed, and r²SCAN+rVV10, optB88-vdW and RPBE are single points on those structures. optB88-vdW is close kin to rev-vdW-DF2, so their agreement shows little. RPBE has no dispersion, so it binds large fragments too weakly, to the slab and to each other. A star marks what is adsorbed. Energies are electronic, with no zero-point energy unless they say so. PET-MAD ran with D3 dispersion. A covered cell keeps its whole layer, and no barrier to getting through that is counted. Against 15 barriers of small molecules on Ru, Rh, Ir and NiAl, derived from measurements (three are those of functionals that match molecular beams, one of them RPBE), the mean absolute error was 0.41 eV (46% of the mean size) in rev-vdW-DF2, 0.50 (55%) in r²SCAN+rVV10, 0.35 (39%) in optB88-vdW and 0.16 (18%) in RPBE. On average rev-vdW-DF2 put the 7 from the gas 0.56 eV (77%) too low, the 5 splittings on the surface 0.29 eV (31%) too low and the 3 recombinations 0.28 eV (22%) too high. In rev-vdW-DF2, 29 differences between them of over 0.2 eV (0.87 on average) were 58% off, and 86% had the right sign. So rev-vdW-DF2 missed our pass mark (0.2 eV and 25%, with differences under 50% off and 85% right in sign). RPBE met it. Trends between faces are barely tested. No measured case had a halogen, a precursor or a large ligand, or was on Mo or a silicide. That check is of clean faces. Among spectators only two values were checked, water's binding among O on Ru and CO's barrier to burning among O on Rh (with 0.44 of a layer, against the measured 0.5), and the mean absolute error was 0.18 eV (20% of the mean size) in rev-vdW-DF2, 0.33 (37%) in r²SCAN+rVV10, 0.18 (21%) in optB88-vdW and 0.27 (30%) in RPBE. These are too few for a pass."], "members": [{"member": "none", "rev-vdW-DF2": 0.12, "r²SCAN+rVV10": 0.09, "optB88-vdW": 0.1, "RPBE": 0.48}, {"member": "F*, 12 in the cell, or 8.9 a nm²", "note": "Its own record lists doubts.", "rev-vdW-DF2": 0.07, "r²SCAN+rVV10": -0.14, "optB88-vdW": 0.03, "RPBE": 0.58}, {"member": "F*, 24 in the cell, or 17.7 a nm²", "note": "Its own record lists doubts. ", "rev-vdW-DF2": 1.81, "r²SCAN+rVV10": 1.73, "optB88-vdW": 1.76, "RPBE": 2.42}], "agreement": {"margin": 0.05, "all methods but RPBE": {"on_each_member's_sign": {"agree": 2, "disagree": 1}, "on_each_pair's_order": {"agree": 2, "disagree": 0, "too_close_to_tell": 1}}, "all methods": {"on_each_member's_sign": {"agree": 2, "disagree": 1}, "on_each_pair's_order": {"agree": 2, "disagree": 1}}, "r²SCAN+rVV10 against rev-vdW-DF2": {"on_each_member's_sign": {"agree": 2, "disagree": 1}, "on_each_pair's_order": {"agree": 2, "disagree": 0, "too_close_to_tell": 1}, "mean_difference": -0.107, "mean_absolute_difference_as_percent_of_the_mean_size": 16.0, "mean_absolute_difference_in_changes_between_members_as_percent_of_their_mean_size": 10.3}, "optB88-vdW against rev-vdW-DF2": {"on_each_member's_sign": {"agree": 2, "disagree": 0, "too_close_to_tell": 1}, "on_each_pair's_order": {"agree": 2, "disagree": 0, "too_close_to_tell": 1}, "mean_difference": -0.0367, "mean_absolute_difference_as_percent_of_the_mean_size": 5.5, "mean_absolute_difference_in_changes_between_members_as_percent_of_their_mean_size": 1.7}, "RPBE against rev-vdW-DF2": {"on_each_member's_sign": {"agree": 3, "disagree": 0}, "on_each_pair's_order": {"agree": 2, "disagree": 0, "too_close_to_tell": 1}, "mean_difference": 0.493, "mean_absolute_difference_as_percent_of_the_mean_size": 74.0, "mean_absolute_difference_in_changes_between_members_as_percent_of_their_mean_size": 14.4}}}]}